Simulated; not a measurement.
{"material": "amorphous SiO₂/largely crystalline HfO₂ with an oxide layer of 75% Gd and 25% Th", "family": "dipole layers between amorphous silica and largely crystalline hafnia", "design": {"dopant": "Gd", "codopant": "Th", "share": 25}, "added_cations_1e14_per_cm2": {"Gd": 5.44, "Th": 1.81}, "method": "Learned potentials made this structure. NEP89 quenched the two films, and PET-MAD relaxed them, and then, with every mass set to 25 u, melted the middle of the stack at 5000 K, held it at 3200 K for 4.5 ps, cooled it to 1400 K in 9 ps and then to 100 K, and relaxed it. r²SCAN in VASP at 420 eV (PAW, Γ point, dipole correction) then relaxed it for up to 12 steps, towards 0.12 eV/Å. Atoms tagged 0 stayed where the potentials put them, and those tagged 2 moved as one body. A threshold shift is the vacuum step of a blank, which is the same stack with a layer of HfO₂, less this stack's. The learned potential is poor for open 4f shells, so it melted Y in place of Gd, and only the DFT relaxation tells the two apart. There Gd is trivalent, with its 4f electrons held in the core, so their levels are left out of the gap. Our DFT code has no PAW file of Eu, Gd or Yb with 4f in the core, so VASP calculated these cells. The undoped ones are our DFT code's.", "check_against_measurements": "This method missed its check: for six elements, differences between mean shifts were 0.32 V off, where 0.25 was allowed and predicting no change gives 0.44. That supports a large change's direction, and not its size. The other quantities are unchecked. Measured with Gd alone, in other stacks: about −0.35 V from a cap of unknown dose, though +0.11 V without the gate's silicon overlayer (Caraveo-Frescas et al., Applied Physics Letters, 2012). No measured shift was compared for Th.", "limits": "There is no silicon channel, gate metal or fixed charge, and the layer was put at the interface by hand. The potentials have no explicit long-range electrostatics. PET-MAD's energies favour large dipoles more than r²SCAN's do, so it probably exaggerates differences between layers. The slab's free faces can set its gap. The melt's height is fixed by an assumed volume for each oxide, which the added thickness mostly repeats.", "note": "This is one small glass. Its step scatters from glass to glass by 0.6 to 1.2 V, depending on the layer, so only the mean of many is a prediction. A state's shares are of its weight inside VASP's PAW spheres, and another division would give other shares.", "zero_of_the_shifts": "The blank only adds HfO₂ to HfO₂, which should shift nothing, yet its vacuum step lies 0.26 ± 0.05 V from that of the stack with no layer, for an unknown cause. So the zero of these shifts is unsure by about that much, and those from the blank were mostly more negative than the measured ones.", "threshold_shift_of_all_cells_V": {"mean": -0.355, "standard_error": 0.073, "cells": 128, "mean_from_the_stack_with_no_layer": -0.09}, "r2SCAN": {"vacuum_step_hafnia_less_silica_eV": 0.186, "slab_gap_eV": 3.77, "highest_filled_state_shares": {"O": 0.94, "Si": 0.0, "Hf": 0.06, "Gd": 0.0, "Th": 0.0}, "lowest_empty_state_shares": {"O": 0.42, "Si": 0.19, "Hf": 0.06, "Gd": 0.13, "Th": 0.2}, "threshold_shift_V": -1.476, "largest_force_left_eV_per_angstrom": 0.106, "dopants": {"Gd": {"effective_coordination_number": 5.57, "oxygen_bond_angstrom": 2.304, "share_of_its_oxygens_on_Si": 0.18, "share_of_its_oxygens_on_Hf": 0.75}, "Th": {"effective_coordination_number": 4.55, "oxygen_bond_angstrom": 2.267, "share_of_its_oxygens_on_Si": 0.0, "share_of_its_oxygens_on_Hf": 0.9}}, "Si_O_Si_bridges": 45, "oxygens_on_one_Si": 6, "O_O_bonds": 0}, "structure_from_the_learned_potentials": {"cell_angstrom": [10.5, 10.5, 29.0], "elements": "O Si O Si O O O Si Si Si Si O O O O O O O Si O O O O O O O O Si Si O O O Si Si Si Si O O O O O Si O Si Si O O Si O O O Si Si Si O O Si O O O O O O O O O O Si Si O O Si O O O Hf Hf O O O O Hf Hf O O Hf O O O Hf Hf O Hf O O O O O O Hf Hf Hf O Hf Hf O O O O O O O O O Hf Hf Hf O O O O Hf Hf O O O Hf O O Hf O Hf Hf O Hf O O O O Hf O O O O O O Gd O O O Gd O O Th Gd O O Gd Th O O O O Gd Gd", "tags": "000111001000100001110011001000101100001100001110000111111100111110111110122111221122221221111121112222111211111111122221222222111121212122122222111111111111111111111", "positions_angstrom": [[5.39, 8.342, 5.645], [2.246, 3.444, 5.729], [2.34, 6.485, 7.713], [2.419, 8.932, 11.258], [9.098, 5.172, 10.525], [4.135, 0.787, 14.709], [1.194, 2.421, 5.011], [0.856, 8.887, 6.227], [7.806, 4.398, 9.887], [4.861, 2.137, 6.343], [2.404, 6.354, 6.084], [0.125, 1.775, 7.336], [9.632, 9.647, 10.183], [1.341, 10.381, 5.79], [5.27, 7.155, 7.96], [6.27, 3.005, 6.355], [5.158, 4.375, 8.204], [3.233, 3.751, 9.628], [1.795, 1.302, 11.023], [5.926, 9.195, 12.95], [3.773, 2.955, 5.436], [7.704, 4.504, 8.239], [8.496, 5.705, 16.238], [3.995, 4.749, 11.881], [3.962, 6.274, 5.715], [1.108, 8.76, 7.825], [2.494, 8.075, 9.893], [6.443, 4.4, 7.208], [5.823, 9.786, 6.258], [7.312, 9.922, 5.67], [7.28, 0.367, 10.075], [1.628, 7.661, 5.489], [5.627, 5.186, 11.968], [6.849, 1.748, 10.832], [0.986, 2.712, 8.316], [5.941, 8.342, 8.816], [6.418, 5.698, 6.216], [5.719, 9.681, 7.887], [2.769, 0.013, 11.032], [0.93, 8.843, 11.89], [4.353, 1.982, 7.894], [0.433, 1.247, 5.833], [5.031, 0.62, 5.785], [8.786, 10.09, 6.222], [10.183, 9.904, 11.691], [5.29, 8.471, 10.322], [3.525, 8.306, 12.26], [1.553, 7.498, 8.726], [9.752, 8.802, 5.959], [9.444, 0.815, 5.37], [1.853, 4.984, 5.394], [2.764, 4.021, 11.121], [0.129, 5.139, 10.01], [5.14, 8.228, 11.93], [0.406, 0.919, 11.761], [2.554, 2.541, 11.836], [6.523, 8.989, 14.48], [6.742, 1.648, 12.431], [0.121, 3.906, 8.963], [8.699, 10.322, 7.838], [7.544, 8.363, 9.121], [6.462, 5.025, 10.583], [1.034, 3.34, 18.083], [0.387, 6.602, 9.397], [1.522, 1.766, 9.515], [2.088, 3.343, 7.328], [1.345, 4.845, 11.144], [8.283, 9.828, 9.31], [4.584, 3.099, 9.018], [5.41, 2.378, 10.236], [7.954, 2.85, 10.333], [5.295, 6.881, 6.358], [9.532, 8.054, 16.83], [7.697, 0.566, 23.985], [7.369, 9.316, 22.172], [5.083, 5.815, 19.844], [3.996, 4.342, 16.45], [10.032, 0.141, 15.437], [10.138, 0.571, 23.934], [4.841, 9.322, 21.975], [7.065, 8.548, 17.657], [4.083, 2.642, 19.984], [1.007, 4.066, 22.46], [2.446, 4.065, 23.987], [4.888, 7.571, 23.934], [8.843, 5.816, 23.56], [0.721, 0.51, 20.362], [7.697, 4.066, 23.989], [2.12, 2.316, 22.172], [10.146, 9.29, 19.91], [9.414, 7.112, 15.062], [5.265, 5.797, 15.839], [9.594, 3.702, 17.345], [4.884, 9.263, 18.594], [2.447, 0.565, 23.986], [8.022, 3.739, 18.513], [10.079, 5.57, 18.319], [0.433, 9.91, 18.11], [7.369, 2.317, 22.173], [3.592, 5.815, 23.561], [3.593, 9.314, 23.56], [6.257, 4.068, 22.462], [8.636, 7.931, 19.715], [1.235, 1.357, 18.514], [8.433, 6.758, 18.112], [2.119, 9.316, 22.172], [8.717, 2.993, 15.544], [3.526, 7.162, 19.997], [9.543, 1.741, 18.101], [2.917, 4.175, 20.104], [3.11, 0.91, 19.461], [5.789, 3.914, 20.272], [8.446, 10.416, 19.406], [10.279, 5.472, 14.192], [7.695, 1.889, 19.225], [1.006, 0.566, 22.461], [8.843, 2.317, 23.562], [10.138, 4.071, 23.931], [10.092, 2.323, 21.976], [6.12, 7.52, 20.43], [7.698, 7.566, 23.986], [1.007, 7.566, 22.458], [8.842, 9.316, 23.561], [2.447, 7.565, 23.984], [10.091, 9.325, 21.975], [10.091, 5.825, 21.975], [6.708, 9.248, 19.603], [1.111, 7.91, 20.08], [6.226, 0.726, 20.298], [5.144, 7.466, 17.162], [2.119, 5.815, 22.172], [2.981, 8.888, 19.393], [6.257, 7.566, 22.46], [6.441, 6.216, 18.291], [6.256, 0.566, 22.46], [2.128, 5.39, 16.384], [7.37, 5.815, 22.174], [10.138, 7.571, 23.931], [2.849, 8.246, 17.508], [3.592, 2.315, 23.562], [4.842, 2.322, 21.978], [4.887, 4.07, 23.933], [4.888, 0.568, 23.932], [4.841, 5.825, 21.977], [9.076, 9.91, 12.793], [4.019, 5.701, 18.063], [7.045, 4.447, 15.193], [3.215, 3.975, 14.515], [5.294, 8.622, 15.517], [4.262, 2.878, 17.925], [1.276, 9.46, 16.157], [6.831, 1.129, 17.666], [7.178, 10.378, 15.074], [4.68, 0.836, 16.757], [1.79, 5.622, 18.728], [7.666, 7.82, 14.435], [2.332, 0.774, 16.899], [4.648, 2.457, 13.586], [1.869, 5.793, 14.265], [5.599, 6.739, 12.329], [5.454, 2.985, 15.594], [6.201, 4.299, 13.159], [0.896, 7.747, 14.793], [8.666, 1.118, 14.059], [8.632, 10.239, 17.03]]}, "structure_after_r2SCAN": {"cell_angstrom": [10.5, 10.5, 29.0], "elements": "O Si O Si O O O Si Si Si Si O O O O O O O Si O O O O O O O O Si Si O O O Si Si Si Si O O O O O Si O Si Si O O Si O O O Si Si Si O O Si O O O O O O O O O O Si Si O O Si O O O Hf Hf O O O O Hf Hf O O Hf O O O Hf Hf O Hf O O O O O O Hf Hf Hf O Hf Hf O O O O O O O O O Hf Hf Hf O O O O Hf Hf O O O Hf O O Hf O Hf Hf O Hf O O O O Hf O O O O O O Gd O O O Gd O O Th Gd O O Gd Th O O O O Gd Gd", "tags": "000111001000100001110011001000101100001100001110000111111100111110111110122111221122221221111121112222111211111111122221222222111121212122122222111111111111111111111", "positions_angstrom": [[5.39, 8.342, 5.645], [2.246, 3.444, 5.729], [2.34, 6.485, 7.713], [2.394, 8.924, 11.256], [9.074, 5.17, 10.516], [3.984, 0.736, 14.616], [1.194, 2.421, 5.011], [0.856, 8.887, 6.227], [7.78, 4.395, 9.889], [4.861, 2.137, 6.343], [2.404, 6.354, 6.084], [0.125, 1.775, 7.336], [9.642, 9.664, 10.143], [1.341, 10.381, 5.79], [5.27, 7.155, 7.96], [6.27, 3.005, 6.355], [5.158, 4.375, 8.204], [3.195, 3.764, 9.595], [1.782, 1.292, 11.006], [5.821, 9.263, 12.867], [3.773, 2.955, 5.436], [7.704, 4.504, 8.239], [8.39, 5.728, 16.117], [3.958, 4.821, 11.804], [3.962, 6.274, 5.715], [1.108, 8.76, 7.825], [2.485, 8.075, 9.884], [6.443, 4.4, 7.208], [5.823, 9.786, 6.258], [7.312, 9.922, 5.67], [7.252, 0.37, 10.039], [1.628, 7.661, 5.489], [5.595, 5.204, 11.935], [6.802, 1.739, 10.807], [0.986, 2.712, 8.316], [5.941, 8.342, 8.816], [6.418, 5.698, 6.216], [5.719, 9.681, 7.887], [2.761, 0.004, 11.03], [0.899, 8.842, 11.858], [4.353, 1.982, 7.894], [0.433, 1.247, 5.833], [5.031, 0.62, 5.785], [8.786, 10.09, 6.222], [10.151, 9.905, 11.67], [5.247, 8.481, 10.287], [3.478, 8.237, 12.231], [1.553, 7.498, 8.726], [9.752, 8.802, 5.959], [9.444, 0.815, 5.37], [1.853, 4.984, 5.394], [2.742, 4.045, 11.093], [0.1, 5.146, 10.001], [5.097, 8.227, 11.892], [0.392, 0.915, 11.734], [2.53, 2.556, 11.788], [6.38, 9.055, 14.411], [6.664, 1.632, 12.39], [0.121, 3.906, 8.963], [8.699, 10.322, 7.838], [7.542, 8.364, 9.115], [6.429, 5.028, 10.544], [0.879, 3.329, 17.925], [0.375, 6.601, 9.374], [1.529, 1.749, 9.491], [2.088, 3.343, 7.328], [1.315, 4.859, 11.134], [8.275, 9.832, 9.31], [4.557, 3.109, 9.014], [5.365, 2.382, 10.226], [7.917, 2.843, 10.319], [5.295, 6.881, 6.358], [9.393, 8.054, 16.673], [7.49, 0.569, 23.78], [7.162, 9.319, 21.967], [4.925, 5.821, 19.671], [3.776, 4.389, 16.332], [9.907, 0.184, 15.301], [9.931, 0.574, 23.73], [4.634, 9.325, 21.771], [6.893, 8.544, 17.519], [3.867, 2.685, 19.834], [0.8, 4.068, 22.256], [2.239, 4.067, 23.782], [4.681, 7.573, 23.729], [8.636, 5.819, 23.356], [0.595, 0.488, 20.18], [7.49, 4.068, 23.784], [1.913, 2.318, 21.968], [9.973, 9.306, 19.728], [9.25, 7.118, 14.908], [5.031, 5.834, 15.692], [9.453, 3.721, 17.274], [4.723, 9.28, 18.456], [2.24, 0.568, 23.782], [7.828, 3.75, 18.367], [9.9, 5.574, 18.228], [0.166, 9.972, 17.93], [7.162, 2.32, 21.969], [3.385, 5.818, 23.357], [3.386, 9.317, 23.356], [6.05, 4.07, 22.257], [8.473, 7.961, 19.535], [1.04, 1.363, 18.35], [8.282, 6.772, 17.958], [1.912, 9.319, 21.968], [8.595, 2.999, 15.486], [3.385, 7.189, 19.876], [9.372, 1.785, 18.04], [2.751, 4.24, 19.953], [2.969, 0.918, 19.281], [5.598, 3.913, 20.09], [8.274, 10.445, 19.306], [10.075, 5.49, 13.984], [7.52, 1.919, 19.123], [0.799, 0.569, 22.256], [8.636, 2.319, 23.358], [9.931, 4.074, 23.726], [9.885, 2.326, 21.772], [5.959, 7.52, 20.232], [7.491, 7.568, 23.781], [0.8, 7.569, 22.254], [8.636, 9.318, 23.356], [2.24, 7.567, 23.78], [9.884, 9.328, 21.77], [9.884, 5.828, 21.771], [6.559, 9.26, 19.462], [0.944, 7.924, 19.893], [6.039, 0.718, 20.14], [4.999, 7.492, 17.043], [1.912, 5.817, 21.967], [2.868, 8.935, 19.349], [6.05, 7.569, 22.256], [6.294, 6.2, 18.102], [6.049, 0.568, 22.255], [1.949, 5.438, 16.252], [7.163, 5.818, 21.97], [9.931, 7.574, 23.727], [2.642, 8.277, 17.469], [3.385, 2.318, 23.358], [4.635, 2.324, 21.773], [4.68, 4.073, 23.729], [4.681, 0.57, 23.728], [4.634, 5.827, 21.772], [9.004, 9.903, 12.718], [3.864, 5.752, 17.918], [6.878, 4.443, 15.192], [3.033, 3.978, 14.381], [5.142, 8.659, 15.416], [4.034, 2.928, 17.792], [1.118, 9.434, 16.034], [6.653, 1.158, 17.565], [7.035, 10.446, 14.967], [4.477, 0.864, 16.715], [1.636, 5.806, 18.649], [7.506, 7.876, 14.355], [2.15, 0.792, 16.765], [4.526, 2.407, 13.516], [1.683, 5.78, 14.126], [5.617, 6.76, 12.274], [5.238, 2.99, 15.528], [6.151, 4.288, 13.1], [0.713, 7.731, 14.62], [8.565, 1.207, 13.959], [8.464, 10.274, 16.907]]}, "run_times": ["melt and quench of 2 cells with the learned potential PET-MAD, 64 runs (165 atoms): 2,091 to 6,829 s each on 4 vCPUs (AMD EPYC, Intel Xeon).", "r²SCAN relaxation in VASP, 128 runs (165 atoms): 1,042 to 4,880 s each on 16 vCPUs (AMD EPYC, Intel Xeon).", "HSE06 single point in VASP, 4 runs (165 atoms): 1,781 to 2,546 s each on 16 vCPUs (AMD EPYC)."]}